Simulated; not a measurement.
{"formula": "Ca3SeO6", "space_group": "R-3", "property": "dielectric response", "method": {"name": "r²SCAN perturbation theory, at 0 K", "program": "dft", "known_error": "In our tests against measurements, in r²SCAN, electronic permittivities of main-group and closed-shell compounds were typically 4% too high (65 crystals), and static ones under 20 were 4% off (85, mostly measured at room temperature)."}, "notes": ["The indices and the reflectance, at normal incidence, hold well below the gap and above the vibrations, and the polarisability is by Clausius and Mossotti's relation. A single permittivity is a mean over directions, and the single index and the reflectance follow from the mean electronic permittivity. The principal indices are listed lowest first, and the birefringence is their spread.", "Tensors have x along a and y in the plane of a and b, and a Born tensor is that of the atom at its site's listed position, with a row for each direction of the field. An element's sites are numbered in the structure's order.", "The listed frequencies are harmonic, at Γ and transverse, with each degenerate set given once. Stability away from Γ wasn't calculated.", "The remaining notes are on the crystal's structure and ground state.", "The gap in r²SCAN is typically 20 to 30% too narrow, by our tests."], "values": {"static_permittivity": 9.46, "electronic_permittivity": 3.35, "ionic_permittivity": 6.11, "refractive_index": 1.83, "principal_refractive_indices": [1.813, 1.839, 1.839], "birefringence": 0.026, "reflectance_below_the_gap": 0.086, "electronic_polarisability_Å3_per_formula_unit": 13.7, "static_permittivity_tensor": [[9.57, 0, 0], [0, 9.57, 0], [0, 0, 9.24]], "electronic_permittivity_tensor": [[3.38, 0, 0], [0, 3.38, 0], [0, 0, 3.29]], "born_charges_e": [{"site": "Ca", "mean": 2.38, "tensor": [[2.27, -0.06, -0.06], [0, 2.55, -0.05], [-0.24, 0.07, 2.32]]}, {"site": "Se1", "mean": 4.82, "tensor": [[4.68, 0.02, 0], [-0.02, 4.68, 0], [0, 0, 5.11]]}, {"site": "Se2", "mean": 4.84, "tensor": [[5.12, 0.2, 0], [-0.2, 5.12, 0], [0, 0, 4.28]]}, {"site": "O1", "mean": -2.0, "tensor": [[-1.82, 0.24, -0.22], [0.23, -2.31, 0.5], [-0.22, 0.53, -1.87]]}, {"site": "O2", "mean": -1.99, "tensor": [[-1.64, 0.18, -0.18], [0.21, -2.31, 0.53], [-0.14, 0.5, -2.01]]}], "infrared_active_frequencies_cm-1": [145, 153, 186, 213, 255, 265, 287, 291, 360, 381, 382, 404, 458, 459, 508, 513, 531, 583, 603, 604], "permittivity_that_each_adds": [0.08, 0.03, 0.15, 0.0, 0.65, 1.02, 0.96, 0.4, 0.11, 0.01, 0.01, 0.03, 1.53, 0.59, 0.11, 0.0, 0.14, 0.17, 0.04, 0.08], "other_optical_frequencies_cm-1": [190, 193, 202, 220, 227, 232, 259, 291, 316, 333, 472, 472, 483, 512, 539, 597, 690, 701], "highest_polar_longitudinal_frequency_cm-1": 697}, "structure": {"cell": {"a": 9.181, "c": 10.778}, "sites": [["Ca", "18f", 0.0391, 0.2689, 0.2072], ["Se", "3a", 0, 0, 0], ["Se", "3b", 0, 0, 0.5], ["O", "18f", 0.026, 0.1716, 0.9016], ["O", "18f", 0.0264, 0.1768, 0.4063]], "relaxed_in": "r²SCAN", "starting_structure": "a calculated one from the Alexandria database"}, "ground_state": {"method": "r²SCAN", "program": "dft", "energy_above_hull_meV_per_atom": 28, "magnetic_order": "none"}, "notes_on_the_results": {"notes": ["Of the 6.11 that the ions add to the mean permittivity, 1.53 comes from the vibration at 458 cm⁻¹ (kinetic energy 49% Se and 47% O), 1.02 from that at 265 cm⁻¹ (67% Ca and 28% O) and 0.96 from that at 287 cm⁻¹ (56% Ca, 24% Se and 20% O). The lowest vibration that adds 0.1 or more is at 186 cm⁻¹ (63% Ca, 19% Se and 18% O), and adds 0.15. The polar vibrations' mean frequency, weighted by what each adds and taken over inverse squares, is 319 cm⁻¹. That leaves out those under 153 cm⁻¹, which together add only 0.08.", "The lowest optical vibration's kinetic energy is 39% Se, 33% Ca and 28% O, and the highest one's 98% O.", "The structure's symmetry forbids piezoelectricity.", "The remaining notes are on the crystal's structure and ground state.", "Another structure of this formula, one built by analogy with a form of Ca₃TeO₆, in space group P2_1/c, lies 18 meV per atom below the crystal."]}, "run_times": {"this_property": ["r²SCAN DFPT Γ-point phonons, permittivity and Born charges with their ground state (20 atoms, 54 k-points, further k-points of its own for the field's response): 35 s on 16 vCPUs (AMD EPYC)."]}}